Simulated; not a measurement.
{"formula": "Zr2TiSe6", "space_group": "C2/m", "property": "spin–orbit splittings at the band edges", "method": {"name": "r²SCAN with spin–orbit coupling", "program": "dft", "known_error": "In our tests on 11 semiconductors with no atom heavier than tellurium, r²SCAN's split-off energies were typically 5% under the measured ones (in Carrier and Wei, arXiv:cond-mat/0403409), while its gaps are usually too narrow, and its spin splittings have had only one test against measurement (Sakano et al., arXiv:1205.3005)."}, "notes": ["The bands, and so the gap, were made self-consistent with spin–orbit coupling, with no atom moved.", "The crystal has an inversion, which with time reversal keeps every level twofold, so no band's spins are split.", "Coordinates of k are in the reciprocal axes of the conventional cell."], "caution": "Some of these results are doubtful; see the notes after them.", "structure": {"cell": {"a": 13.891, "b": 3.715, "c": 8.901, "beta": 106.15}, "sites": [["Zr", "4i", 0.3341, 0, 0.6718], ["Ti", "2a", 0, 0, 0], ["Se", "4i", 0.0231, 0, 0.2966], ["Se", "4i", 0.3091, 0, 0.3594], ["Se", "4i", 0.3673, 0, 0.9812]], "relaxed_in": "r²SCAN+rVV10", "starting_structure": "a calculated one from the Alexandria database"}, "values": {"r²SCAN_gap_without_the_coupling_eV": 0.25, "r²SCAN_gap_with_the_coupling_eV": 0.1, "valence_top_at": "Γ", "conduction_bottom_at": "zone-boundary point k = (0, 0, 0.5)", "valence_split_off_energy_eV": 0.47, "valence_spin_splitting_meV": 0, "valence_spin_splitting_coefficient_α_eV_Å": 0, "conduction_spin_splitting_meV": 0, "conduction_spin_splitting_coefficient_α_eV_Å": 0}, "ground_state": {"method": "r²SCAN+rVV10", "program": "dft", "energy_above_hull_meV_per_atom": 16, "magnetic_order": "none"}, "notes_on_the_results": {"notes": ["In so narrow a gap the coupling may have inverted the bands, which this calculation doesn't check.", "Without the coupling, the valence edge at Γ has three levels within 55 meV. With it, the second pair of levels there lies 37 meV lower than the first, and the third 492 meV lower. That fits one threefold level which the crystal field has split, with a split-off energy of 472 meV, though the levels' orbitals weren't examined.", "Without the coupling, the conduction edge isn't a threefold level that lies clear of the other bands, so it gets no split-off energy.", "The remaining notes are on the crystal's structure and ground state.", "In r²SCAN+rVV10, a gap as narrow as this crystal's is often half the real one, or less."]}, "run_times": {"this_property": ["r²SCAN single point, 2 runs (9 atoms): 23 s (48 k-points) and 50 s (200 k-points) on 4 vCPUs (AMD EPYC).", "r²SCAN single point with band energies (9 atoms, 120 k-points, bands at 139 k-points): 12 s on 16 vCPUs (AMD EPYC).", "r²SCAN single point with band energies (9 atoms, 120 k-points, bands at 20 k-points): 13 s on 4 vCPUs (AMD EPYC).", "r²SCAN+SOC single point with band energies (9 atoms, 60 k-points, with a search for the band edges over many further k-points): 18 s on 16 vCPUs (AMD EPYC).", "Together these used 14 vCPU-minutes."]}}